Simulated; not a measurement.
{"formula": "SbBO3", "space_group": "C2/c", "property": "electric field gradients and quadrupole couplings", "method": {"name": "r²SCAN+rVV10", "program": "dft", "known_error": "In our tests on 74 crystals, 83 quadrupole couplings of various elements lay typically 10% from the measured ones, and within 25% four times in five, though small ones can be far off."}, "notes": ["The gradients are for atoms at rest. Vzz is the tensor's principal value of largest size. A coupling is the size of eQVzz/h, for the isotope's tabulated quadrupole moment Q (Stone, IAEA, INDC(NDS)-0833, 2021). A site's number counts its element's sites in the structure's order.", "Spin–orbit coupling is left out, which can move the gradients at and beside Sb. In our tests it moved some heavy elements' by next to nothing, and Bi's in Bi₂Se₃ by over half.", "The remaining notes are on the crystal's structure and ground state.", "The gap in r²SCAN+rVV10 is typically 20 to 30% too narrow, by our tests."], "caution": "Some of these results are doubtful; see the notes after them.", "structure": {"cell": {"a": 6.974, "b": 6.915, "c": 11.436, "beta": 98.56}, "sites": [["Sb", "8f", 0.1694, 0.1657, 0.1393], ["B", "8f", 0.1045, 0.2531, 0.6249], ["O", "8f", 0.0917, 0.2433, 0.9213], ["O", "8f", 0.1767, 0.3977, 0.6993], ["O", "8f", 0.2806, 0.3959, 0.4039]], "relaxed_in": "r²SCAN+rVV10", "starting_structure": "a calculated one from the Materials Project"}, "values": {"sites": {"Sb": {"Vzz_1e21_V_per_m2": -35.7, "asymmetry": 0.21, "Vzz_axis": "at 49° to its shortest bond (to O)", "isotope": "121Sb", "quadrupole_coupling_size_MHz": 469, "highest_NQR_line_MHz": 139}, "B": {"Vzz_1e21_V_per_m2": 2.71, "asymmetry": 0.21, "isotope": "11B", "quadrupole_coupling_size_MHz": 2.66, "highest_NQR_line_MHz": 1.34}, "O1": {"Vzz_1e21_V_per_m2": 8.46, "asymmetry": 0.77, "isotope": "17O", "quadrupole_coupling_size_MHz": 5.23, "highest_NQR_line_MHz": 1.44}, "O2": {"Vzz_1e21_V_per_m2": -9.19, "asymmetry": 0.66, "isotope": "17O", "quadrupole_coupling_size_MHz": 5.69, "highest_NQR_line_MHz": 1.59}, "O3": {"Vzz_1e21_V_per_m2": -9.08, "asymmetry": 0.91, "isotope": "17O", "quadrupole_coupling_size_MHz": 5.62, "highest_NQR_line_MHz": 1.51}}}, "ground_state": {"method": "r²SCAN+rVV10", "program": "dft", "energy_above_hull_meV_per_atom": 89, "magnetic_order": "none"}, "notes_on_the_results": {"notes": ["By Löwdin's projections, Sb's p orbital along the axis of Vzz holds 0.79 electrons, and the two across it 0.49 each on average. These counts move charge from anions to cations, so they compare only between sites with like neighbours, and to about 0.03 electron. In our tests such counts followed large changes of a gradient, but not always those of about 10%.", "Where the asymmetry is near 1, Vzz's sign and axis say little.", "The remaining notes are on the crystal's structure and ground state.", "The crystal's relaxation moved far from the starting structure.", "The crystal's strongest bonds, judged by their lengths, formed layers before its relaxation, and now form a three-dimensional network.", "Another structure of this formula, one built by analogy with a form of BiBO₃, in space group P2_1/c, lies 55 meV per atom below the crystal."]}, "run_times": {"this_property": ["r²SCAN+rVV10 single point with electric field gradients (20 atoms, 180 k-points): 13 s on 16 vCPUs (Intel Xeon).", "r²SCAN+rVV10 single point (20 atoms, 180 k-points): 8 s on 16 vCPUs (AMD EPYC).", "Together these used 5.6 vCPU-minutes."]}}